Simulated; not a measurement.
{"formula": "Eu2Pd3Si", "space_group": "R-3m", "property": "relaxed structure and formation energy", "method": {"name": "r²SCAN", "program": "dft", "known_error": "On alloys and other crystals with few anions or none in our tests, it missed measured formation enthalpies by 0.05 eV per atom and volumes by 1.5% on average. Its competing phases and elements may have used any of our builds. Put on one zero, their energies agreed within 0.13 meV per atom in nine of ten, but about one magnetic run in fifty ended in another state."}, "notes": ["A learned potential took the relaxation's first steps, and DFT finished it. No distortion of lower symmetry was looked for, except any that an order of spins or orbitals brings, so the crystal may be unstable against one.", "The hull is built from a list of measured and predicted phases of these elements, in the same method. Most of those were relaxed by a learned potential and then loosely by DFT, which in a few left the potential's cell as it was.", "In our tests the cohesive energies of 22 transition metals missed by 0.4 eV per atom on average, and a compound carries its elements' errors in proportion.", "The states at the Fermi level are averaged over about 0.1 eV.", "Our list of phases has no other structure of this formula, so none was compared.", "r²SCAN puts Eu's filled 4f levels too high, which narrows the gap of a compound of divalent Eu or closes it, and its volume can be 5% too small.", "r²SCAN can choose the wrong magnetic order in a metal."], "structure": {"cell": {"a": 5.657, "c": 12.332}, "sites": [["Eu", "6c", 0, 0, 0.375], ["Pd", "9d", 0.5, 0, 0.5], ["Si", "3a", 0, 0, 0]], "relaxed_in": "r²SCAN", "before_relaxation": {"source": "a calculated one from the Alexandria database", "space_group": "R-3m", "cell": {"a": 5.677, "c": 12.493}, "sites": [["Eu", "6c", 0, 0, 0.3751], ["Pd", "9d", 0.5, 0, 0.5], ["Si", "3a", 0, 0, 0]]}}, "values": {"formation_energy_eV_per_atom": -0.792, "energy_above_hull_meV_per_atom": 17, "cohesive_energy_eV_per_atom": 4.35, "band_gap_eV": 0.0, "states_at_fermi_level_per_eV_per_atom": 0.61, "unenhanced_sommerfeld_coefficient_mJ_per_K2_per_mol_of_atoms": 1.44, "density_g_per_cm3": 9.49, "volume_Å3_per_atom": 18.99, "magnetic_order": "ferromagnetic", "kind_of_order_is_decided_in_this_method": true, "net_moment_μB_per_formula_unit": 14.27, "dimensions_of_bonding": 3, "is_polar": false, "nearest_neighbours_Å": {"Pd–Si": 2.63, "Eu–Pd": 3.04}, "neighbours": {"Eu": "9 Pd (3 at 3.04 and 6 at 3.22 Å), 4 Eu (1 at 3.08 and 3 at 3.42 Å) and 3 Si at 3.31 Å", "Pd": "2 Si at 2.63 Å, 4 Pd at 2.83 Å and 6 Eu (2 at 3.04 and 4 at 3.22 Å)", "Si": "6 Pd at 2.63 Å and 6 Eu at 3.31 Å [icosahedron]"}, "lowest_mixture_of_other_formulas": [{"formula": "Eu2Pd2Si", "space_group": "Fdd2", "share_of_atoms": 0.417, "formation_energy_eV_per_atom": -0.811, "structure_is_by_analogy": true}, {"formula": "EuPd2Si", "space_group": "Cmcm", "share_of_atoms": 0.333, "formation_energy_eV_per_atom": -0.849, "structure_is_by_analogy": true}, {"formula": "EuPd2", "space_group": "Fd-3m", "share_of_atoms": 0.25, "formation_energy_eV_per_atom": -0.749, "structure_is_from": "the Materials Project"}], "energy_above_that_mixture_meV_per_atom": 17}, "notes_on_the_results": {"notes": ["The formation energy is relative to distorted bcc Eu (antiferromagnetic in r²SCAN), fcc Pd (ferromagnetic in r²SCAN, unlike the real metal; the moments lower that metal by about 10 meV per Pd atom) and diamond Si.", "The relaxed crystal is itself among the listed phases, one from Alexandria."]}, "run_times": {"relaxation_and_ground_state": ["The learned potential PET-OMat, first guess at the structure, which DFT may not use (6 atoms): 11 s on 4 vCPUs (AMD EPYC).", "r²SCAN single point, 9 runs (spin-polarised): from 12 s (6 atoms, 80 k-points) to 33 s (6 atoms, 784 k-points) on 4 vCPUs (Intel Xeon), summing to 3.5 min.", "r²SCAN single point, 8 runs (spin-polarised): from 23 s (12 atoms, 250 k-points, light settings) to 68 s (24 atoms, 112 k-points, light settings) on 16 vCPUs (Intel Xeon), summing to 5.1 min.", "r²SCAN relaxation, 2 runs (spin-polarised): 10 s (6 atoms, 7×7×7 k-mesh, 5 steps) and 75 s (12 atoms, 500 k-points, 4 steps) on 16 vCPUs (Intel Xeon).", "r²SCAN single point with band energies (6 atoms, 784 k-points, bands at 247 k-points, spin-polarised): 40 s on 16 vCPUs (Intel Xeon).", "Together these used 2.1 vCPU-hours."]}}